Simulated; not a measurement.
{"material": "amorphous SiO₂/largely crystalline HfO₂ with an oxide layer of 75% La and 25% Lu", "family": "dipole layers between amorphous silica and largely crystalline hafnia", "design": {"dopant": "Lu", "codopant": "La", "share": 75}, "added_cations_1e14_per_cm2": {"La": 5.44, "Lu": 1.81}, "method": "Learned potentials made this structure. NEP89 quenched the two films, and PET-MAD relaxed them, and then, with every mass set to 25 u, melted the middle of the stack at 5000 K, held it at 3200 K for 4.5 ps, cooled it to 1400 K in 9 ps and then to 100 K, and relaxed it. r²SCAN at 500 eV (PAW, Γ point, dipole correction) then relaxed it for up to 12 steps, towards 0.12 eV/Å. Atoms tagged 0 stayed where the potentials put them, and those tagged 2 moved as one body. The undoped stacks' and crystalline oxides' values were calculated beforehand in the DFT code, with the same PAW files. A threshold shift is the vacuum step of a blank, which is the same stack with a layer of HfO₂, less this stack's.", "check_against_measurements": "This method missed its check: for six elements, differences between mean shifts were 0.32 V off, where 0.25 was allowed and predicting no change gives 0.44. That supports a large change's direction, and not its size. The other quantities are unchecked. No measured shift was compared for Lu.", "limits": "There is no silicon channel, gate metal or fixed charge, and the layer was put at the interface by hand. The potentials have no explicit long-range electrostatics. PET-MAD's energies favour large dipoles more than r²SCAN's do, so it probably exaggerates differences between layers. The slab's free faces can set its gap. The melt's height is fixed by an assumed volume for each oxide, which the added thickness mostly repeats.", "note": "This is one small glass. Its step scatters from glass to glass by 0.6 to 1.2 V, depending on the layer, so only the mean of many is a prediction. A state's shares are as the DFT code divides it among the atoms, and another division would give other shares.", "zero_of_the_shifts": "The blank only adds HfO₂ to HfO₂, which should shift nothing, yet its vacuum step lies 0.26 ± 0.05 V from that of the stack with no layer, for an unknown cause. So the zero of these shifts is unsure by about that much, and those from the blank were mostly more negative than the measured ones.", "threshold_shift_of_all_cells_V": {"mean": -0.518, "standard_error": 0.065, "cells": 128, "mean_from_the_stack_with_no_layer": -0.254}, "r2SCAN": {"vacuum_step_hafnia_less_silica_eV": 0.342, "slab_gap_eV": 2.354, "highest_filled_state_shares": {"O": 0.93, "Si": 0.0, "Hf": 0.05, "Lu": 0.0, "La": 0.03}, "lowest_empty_state_shares": {"O": 0.54, "Si": 0.45, "Hf": 0.0, "Lu": 0.0, "La": 0.0}, "threshold_shift_V": -2.728, "largest_force_left_eV_per_angstrom": 0.092, "dopants": {"La": {"effective_coordination_number": 5.26, "oxygen_bond_angstrom": 2.417, "share_of_its_oxygens_on_Si": 0.48, "share_of_its_oxygens_on_Hf": 0.67}, "Lu": {"effective_coordination_number": 4.2, "oxygen_bond_angstrom": 2.116, "share_of_its_oxygens_on_Si": 0.89, "share_of_its_oxygens_on_Hf": 0.22}}, "Si_O_Si_bridges": 39, "oxygens_on_one_Si": 17, "O_O_bonds": 0}, "structure_from_the_learned_potentials": {"cell_angstrom": [10.5, 10.5, 30.0], "elements": "O Si Si Si O O O Si O O O Si Si O Si O Si Si Si O Si O O Si O O O Si Si O O O O O Si O O Si O O Si O O O O Si O O Si O O O O Si O Si O O O Si Si O O Si O O O O O O O O Hf O O Hf O O O O Hf O O Hf Hf O Hf O O O Hf O Hf O O O O O Hf O Hf O O O Hf O O Hf O O Hf Hf O O Hf O O O O Hf Hf O O O O Hf O Hf O O Hf O O O Hf O O O Hf O Hf O O Hf O O Lu O O O La O O O Lu O O La La La La O La O", "tags": "11100011111001000110111001011001110001011000001100101011000001110010000121212211121221122211111221212111221211112122221122111122221211222222112111111111111111111111", "positions_angstrom": [[7.846, 1.272, 14.966], [6.278, 1.464, 14.632], [6.341, 7.396, 9.469], [1.159, 3.825, 6.248], [6.919, 7.622, 6.264], [6.469, 1.469, 6.485], [10.168, 4.237, 10.209], [10.242, 4.509, 11.859], [2.682, 0.314, 15.602], [9.781, 3.356, 18.53], [2.543, 7.503, 10.852], [8.874, 3.632, 6.574], [10.361, 4.846, 8.749], [3.874, 9.695, 11.691], [3.841, 4.795, 6.052], [1.033, 4.197, 7.835], [7.846, 0.888, 7.163], [8.467, 1.012, 10.111], [4.62, 9.962, 10.254], [4.77, 3.497, 5.653], [8.427, 6.0, 13.553], [9.984, 0.852, 10.327], [3.728, 9.703, 17.998], [8.081, 8.376, 7.148], [1.217, 0.791, 8.485], [9.417, 5.9, 12.26], [1.856, 8.238, 7.666], [2.41, 8.829, 11.716], [0.652, 10.379, 9.682], [8.982, 2.022, 6.867], [10.392, 9.069, 9.117], [7.639, 1.425, 11.34], [4.604, 5.441, 12.422], [6.988, 5.313, 13.058], [2.26, 1.358, 7.382], [3.602, 4.779, 7.651], [3.718, 9.927, 8.875], [1.699, 1.596, 15.654], [2.317, 4.683, 5.46], [5.757, 1.459, 13.038], [6.07, 1.925, 11.537], [7.567, 8.204, 8.707], [1.594, 2.268, 6.233], [10.159, 4.002, 5.622], [4.715, 6.122, 5.73], [6.066, 3.047, 6.536], [6.154, 3.521, 11.314], [5.633, 8.697, 10.148], [0.318, 7.854, 8.141], [0.245, 6.421, 8.915], [1.508, 9.975, 10.946], [8.157, 9.908, 6.606], [4.407, 4.074, 17.63], [4.162, 3.597, 8.593], [9.479, 3.309, 12.575], [6.042, 5.123, 11.747], [7.372, 3.883, 6.012], [3.384, 2.216, 8.194], [7.768, 0.681, 8.748], [3.17, 9.232, 7.499], [5.41, 7.195, 6.74], [3.851, 4.06, 10.067], [6.511, 6.211, 10.591], [2.864, 4.194, 17.062], [5.585, 6.609, 8.255], [2.811, 0.039, 6.606], [5.276, 0.969, 10.463], [9.612, 7.793, 7.02], [8.996, 4.578, 7.896], [4.389, 8.449, 6.808], [5.712, 3.369, 8.108], [8.185, 7.392, 14.285], [4.214, 0.066, 24.112], [4.217, 8.087, 15.58], [5.687, 0.068, 22.727], [6.728, 0.094, 20.003], [2.922, 8.824, 24.484], [8.207, 7.066, 22.532], [2.174, 8.698, 13.287], [8.684, 8.947, 20.204], [0.795, 1.995, 18.846], [8.21, 3.567, 22.534], [9.289, 4.961, 20.433], [4.215, 3.567, 24.114], [6.799, 5.32, 23.018], [6.352, 8.779, 20.943], [6.176, 5.286, 18.499], [5.682, 7.068, 22.725], [0.116, 1.817, 24.535], [0.115, 8.818, 24.537], [8.478, 3.104, 20.194], [6.761, 5.834, 20.742], [8.517, 6.816, 16.326], [10.051, 1.877, 20.675], [1.669, 5.263, 20.871], [2.961, 0.068, 22.526], [5.362, 8.816, 24.54], [1.219, 9.048, 20.966], [9.466, 3.567, 24.115], [5.469, 0.195, 15.278], [1.548, 5.322, 23.013], [2.79, 1.643, 18.519], [1.995, 1.681, 20.8], [10.432, 7.061, 19.719], [1.552, 1.819, 23.011], [0.431, 7.07, 22.722], [7.251, 8.429, 16.615], [6.802, 1.817, 23.02], [6.995, 1.841, 20.984], [5.691, 2.835, 15.261], [2.958, 10.424, 19.845], [8.511, 6.908, 20.335], [5.686, 3.568, 22.728], [4.416, 5.452, 19.947], [1.551, 8.82, 23.01], [0.436, 0.069, 22.721], [0.113, 5.319, 24.537], [5.36, 5.318, 24.54], [4.755, 0.831, 20.004], [0.143, 5.232, 18.767], [9.464, 7.068, 24.114], [8.213, 0.061, 22.534], [2.722, 2.85, 16.106], [2.035, 6.703, 18.42], [6.518, 5.704, 16.502], [10.021, 10.331, 20.6], [2.959, 3.57, 22.53], [9.469, 0.065, 24.114], [8.173, 5.32, 24.488], [8.176, 1.82, 24.489], [1.863, 7.161, 20.309], [2.919, 5.323, 24.484], [8.508, 0.732, 19.147], [10.347, 5.857, 16.932], [6.8, 8.818, 23.018], [2.955, 7.077, 22.528], [0.434, 3.57, 22.722], [2.923, 1.82, 24.483], [4.212, 7.069, 24.113], [5.363, 1.817, 24.54], [5.06, 7.219, 20.613], [2.837, 5.437, 16.04], [8.173, 8.817, 24.49], [5.324, 8.69, 17.186], [1.284, 4.715, 12.222], [9.89, 8.378, 16.508], [3.797, 9.676, 14.28], [8.852, 5.125, 14.868], [0.724, 10.483, 18.991], [0.465, 1.569, 16.758], [3.655, 3.342, 20.317], [6.902, 3.534, 18.926], [1.812, 3.996, 18.319], [1.018, 1.94, 14.266], [2.867, 5.476, 11.231], [3.538, 8.44, 20.306], [6.329, 10.382, 18.017], [4.659, 1.49, 17.285], [8.652, 10.224, 16.98], [5.044, 5.14, 15.003], [1.593, 7.545, 16.449], [8.078, 6.319, 18.427], [9.565, 2.911, 14.769], [5.522, 7.368, 18.638]]}, "structure_after_r2SCAN": {"cell_angstrom": [10.5, 10.5, 30.0], "elements": "O Si Si Si O O O Si O O O Si Si O Si O Si Si Si O Si O O Si O O O Si Si O O O O O Si O O Si O O Si O O O O Si O O Si O O O O Si O Si O O O Si Si O O Si O O O O O O O O Hf O O Hf O O O O Hf O O Hf Hf O Hf O O O Hf O Hf O O O O O Hf O Hf O O O Hf O O Hf O O Hf Hf O O Hf O O O O Hf Hf O O O O Hf O Hf O O Hf O O O Hf O O O Hf O Hf O O Hf O O Lu O O O La O O O Lu O O La La La La O La O", "tags": "11100011111001000110111001011001110001011000001100101011000001110010000121212211121221122211111221212111221211112122221122111122221211222222112111111111111111111111", "positions_angstrom": [[7.983, 1.402, 14.817], [6.414, 1.606, 14.545], [6.348, 7.394, 9.464], [1.159, 3.825, 6.248], [6.919, 7.622, 6.264], [6.469, 1.469, 6.485], [10.19, 4.189, 10.176], [10.178, 4.612, 11.796], [2.677, 0.634, 15.23], [9.932, 3.798, 18.265], [2.582, 7.554, 10.838], [8.874, 3.632, 6.574], [10.361, 4.846, 8.749], [3.876, 9.748, 11.658], [3.841, 4.795, 6.052], [1.033, 4.197, 7.835], [7.846, 0.888, 7.163], [8.473, 1.029, 10.108], [4.638, 9.968, 10.232], [4.77, 3.497, 5.653], [8.43, 6.208, 13.323], [9.983, 0.851, 10.317], [3.937, 10.21, 17.756], [8.081, 8.376, 7.148], [1.217, 0.791, 8.485], [9.352, 6.046, 11.984], [1.856, 8.238, 7.666], [2.424, 8.855, 11.736], [0.651, 10.381, 9.691], [8.982, 2.022, 6.867], [10.392, 9.069, 9.117], [7.642, 1.453, 11.324], [4.634, 5.484, 12.335], [7.034, 5.35, 12.972], [2.26, 1.358, 7.382], [3.602, 4.779, 7.651], [3.718, 9.927, 8.875], [1.833, 1.994, 15.392], [2.317, 4.683, 5.46], [5.741, 1.4, 12.995], [6.068, 1.924, 11.509], [7.567, 8.204, 8.707], [1.594, 2.268, 6.233], [10.159, 4.002, 5.622], [4.715, 6.122, 5.73], [6.066, 3.047, 6.536], [6.139, 3.516, 11.285], [5.627, 8.686, 10.141], [0.318, 7.854, 8.141], [0.245, 6.421, 8.915], [1.498, 9.976, 10.959], [8.157, 9.908, 6.606], [4.545, 4.54, 17.311], [4.162, 3.597, 8.593], [9.368, 3.484, 12.555], [6.071, 5.123, 11.692], [7.372, 3.883, 6.012], [3.384, 2.216, 8.194], [7.768, 0.681, 8.748], [3.17, 9.232, 7.499], [5.41, 7.195, 6.74], [3.838, 4.047, 10.062], [6.555, 6.194, 10.534], [2.982, 4.546, 16.778], [5.585, 6.609, 8.255], [2.811, 0.039, 6.606], [5.298, 0.969, 10.413], [9.612, 7.793, 7.02], [8.996, 4.578, 7.896], [4.389, 8.449, 6.808], [5.712, 3.369, 8.108], [8.082, 7.631, 13.933], [4.36, 0.532, 23.83], [4.316, 8.439, 15.397], [5.833, 0.533, 22.445], [6.938, 0.532, 19.789], [3.068, 9.29, 24.202], [8.353, 7.531, 22.25], [2.248, 8.751, 13.313], [8.809, 9.474, 19.808], [0.964, 2.468, 18.627], [8.356, 4.032, 22.252], [9.399, 5.431, 20.125], [4.361, 4.032, 23.832], [6.945, 5.785, 22.736], [6.528, 9.193, 20.67], [6.321, 5.736, 18.239], [5.828, 7.534, 22.442], [0.262, 2.282, 24.253], [0.261, 9.284, 24.255], [8.621, 3.544, 19.913], [6.9, 6.282, 20.46], [8.627, 7.2, 16.026], [10.234, 2.362, 20.448], [1.783, 5.75, 20.573], [3.107, 0.533, 22.244], [5.508, 9.281, 24.258], [1.363, 9.524, 20.684], [9.613, 4.032, 23.833], [5.555, 0.426, 15.298], [1.694, 5.787, 22.731], [2.967, 2.103, 18.292], [2.169, 2.146, 20.541], [10.54, 7.546, 19.441], [1.698, 2.284, 22.729], [0.577, 7.536, 22.44], [7.421, 8.83, 16.351], [6.948, 2.282, 22.738], [7.119, 2.328, 20.72], [5.911, 3.052, 15.046], [3.133, 10.875, 19.588], [8.626, 7.389, 20.034], [5.833, 4.034, 22.445], [4.572, 5.882, 19.667], [1.697, 9.285, 22.728], [0.582, 0.534, 22.439], [0.259, 5.784, 24.255], [5.506, 5.784, 24.258], [4.935, 1.268, 19.769], [0.29, 5.693, 18.51], [9.61, 7.533, 23.832], [8.359, 0.526, 22.252], [2.948, 3.159, 15.867], [2.123, 7.141, 18.113], [6.677, 6.071, 16.238], [10.171, 10.82, 20.358], [3.105, 4.035, 22.248], [9.615, 0.53, 23.831], [8.319, 5.785, 24.206], [8.322, 2.285, 24.207], [1.982, 7.636, 19.988], [3.065, 5.789, 24.202], [8.671, 1.296, 18.957], [10.44, 6.254, 16.671], [6.946, 9.283, 22.735], [3.101, 7.542, 22.246], [0.58, 4.035, 22.44], [3.069, 2.286, 24.201], [4.358, 7.535, 23.83], [5.509, 2.282, 24.258], [5.195, 7.664, 20.333], [2.877, 5.734, 15.698], [8.319, 9.282, 24.208], [5.493, 9.16, 16.914], [1.206, 4.882, 12.185], [10.044, 8.734, 16.058], [3.937, 10.013, 14.076], [9.042, 5.489, 14.641], [0.844, 10.96, 18.734], [0.635, 1.985, 16.538], [3.905, 3.752, 20.104], [7.014, 3.955, 18.631], [1.939, 4.419, 18.023], [1.085, 2.475, 14.077], [2.848, 5.507, 11.206], [3.679, 8.886, 20.016], [6.57, 10.773, 17.838], [4.919, 1.948, 17.202], [8.902, 10.534, 16.883], [5.157, 5.37, 14.853], [1.714, 7.852, 16.001], [8.194, 6.79, 18.138], [9.601, 3.235, 14.796], [5.667, 7.812, 18.365]]}, "run_times": ["melt and quench of 2 cells with the learned potential PET-MAD, 64 runs (164 atoms): 2,238 to 6,788 s each on 4 vCPUs (AMD EPYC, Intel Xeon).", "r²SCAN relaxation, 128 runs (164 atoms): 142 to 1,430 s each on 16 vCPUs (AMD EPYC, Intel Xeon).", "HSE06 single point, 4 runs (164 atoms): 454 to 847 s each on 16 vCPUs (AMD EPYC, Intel Xeon)."]}